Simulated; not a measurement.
{"formula": "Sr2PdSn6", "space_group": "Amm2", "property": "Mössbauer parameters", "of": {"nucleus": "119Sn"}, "method": {"name": "r²SCAN", "program": "dft", "known_error": "In our tests its isomer shifts missed 27 measured ones by 0.12 mm/s on average, and its splittings were typically a quarter off, and too large for tin(II)."}, "notes": ["The parameters are for atoms at rest. Velocities are for the γ ray of 23.87 keV. The splitting has the sign of eQVzz, for the excited level's tabulated quadrupole moment Q of −132 mb (Stone, IAEA, INDC(NDS)-0833, 2021). A site's number counts its element's sites in the structure's order.", "The isomer shift is against CaSnO₃ or SnO₂, from the density at the nucleus by a straight line that is fitted to the measured shifts of 27 sites. How well it ranks similar crystals hasn't been tested.", "Spin–orbit coupling is left out, which can move the gradients at and beside Sn. In our tests it moved some heavy elements' by next to nothing, and Bi's in Bi₂Se₃ by over half.", "Where the asymmetry is near 1, the signs and Vzz's axis say little.", "The remaining notes are on the crystal's structure and ground state.", "r²SCAN puts grey tin, the reference for Sn, about 0.1 eV per atom too far below white tin, the metal (against the real difference in Mehl et al., arXiv:2010.07168). So a metal's formation energy can be about 0.1 eV too high for each Sn atom, as our fit to measured intermetallics also finds, with a wide scatter. That changes its energy above the hull only where elemental Sn is a competing phase."], "structure": {"cell": {"a": 4.566, "b": 4.495, "c": 25.368}, "sites": [["Sr", "2a", 0, 0, 0], ["Sr", "2a", 0, 0, 0.3319], ["Pd", "2b", 0.5, 0, 0.5538], ["Sn", "2a", 0, 0, 0.6107], ["Sn", "2a", 0, 0, 0.7238], ["Sn", "2b", 0.5, 0, 0.1119], ["Sn", "2b", 0.5, 0, 0.2252], ["Sn", "2b", 0.5, 0, 0.4491], ["Sn", "2b", 0.5, 0, 0.8808]], "relaxed_in": "r²SCAN", "starting_structure": "a calculated one from the Alexandria database"}, "values": {"sites": {"Sn1": {"isomer_shift_mm_per_s": 2.05, "quadrupole_splitting_mm_per_s": -1.18, "Vzz_1e21_V_per_m2": 13.0, "asymmetry": 0.76, "Vzz_axis": "along b"}, "Sn2": {"isomer_shift_mm_per_s": 2.38, "quadrupole_splitting_mm_per_s": 1.07, "Vzz_1e21_V_per_m2": -12.7, "asymmetry": 0.29, "Vzz_axis": "along c (towards a neighbouring Sn)"}, "Sn3": {"isomer_shift_mm_per_s": 2.08, "quadrupole_splitting_mm_per_s": -1.18, "Vzz_1e21_V_per_m2": 12.8, "asymmetry": 0.85, "Vzz_axis": "along a"}, "Sn4": {"isomer_shift_mm_per_s": 2.37, "quadrupole_splitting_mm_per_s": 1.08, "Vzz_1e21_V_per_m2": -12.4, "asymmetry": 0.55, "Vzz_axis": "along c (towards a neighbouring Sn)"}, "Sn5": {"isomer_shift_mm_per_s": 1.91, "quadrupole_splitting_mm_per_s": 0.43, "Vzz_1e21_V_per_m2": -5.05, "asymmetry": 0.46, "Vzz_axis": "along c (towards a neighbouring Pd)"}, "Sn6": {"isomer_shift_mm_per_s": 2.18, "quadrupole_splitting_mm_per_s": -0.55, "Vzz_1e21_V_per_m2": 6.35, "asymmetry": 0.57, "Vzz_axis": "along b"}}, "mean_isomer_shift_mm_per_s": 2.16}, "ground_state": {"method": "r²SCAN", "program": "dft", "energy_above_hull_meV_per_atom": 45, "magnetic_order": "none"}, "notes_on_the_results": {"notes": ["By Löwdin's projections, Sn1's valence shell holds 1.41 s and 2.61 p electrons, of which the p orbital along the axis of Vzz holds 0.81 electrons, and the two across it 0.90 each on average; Sn2's valence shell holds 1.50 s and 2.52 p electrons, of which the p orbital along the axis of Vzz holds 0.92 electrons, and the two across it 0.80 each on average; Sn3's valence shell holds 1.41 s and 2.58 p electrons, of which the p orbital along the axis of Vzz holds 0.80 electrons, and the two across it 0.89 each on average. These counts move charge from anions to cations, so they compare only between sites with like neighbours, and to about 0.03 electron. In our tests an imbalance of under 0.2 electron followed the gradient poorly. In a few test crystals an s electron was worth about +3.6 mm/s of shift, and a p electron −0.4."]}, "run_times": {"this_property": ["r²SCAN single point with electric field gradients, 2 runs (9 atoms): 25 s (1,600 k-points) and 28 s (720 k-points) on 16 vCPUs.", "r²SCAN single point (9 atoms, 432 k-points): 1.9 min on 4 vCPUs (Intel Xeon).", "Together these used 22 vCPU-minutes."]}}